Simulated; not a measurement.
{"formula": "Ag2HgAuCl6", "space_group": "P1", "property": "relaxed structure and formation energy", "method": {"name": "r²SCAN+rVV10", "program": "dft"}, "notes": ["The values with spin–orbit coupling rest on a further run, with no atom moved and the spins started along c. All the others leave it out.", "The hull is built from a list of measured and predicted phases of these elements, in the same method. Most of those were relaxed by a learned potential and then loosely by DFT, which in a few left the potential's cell as it was.", "In our tests the cohesive energies of 22 transition metals missed by 0.4 eV per atom on average, and a compound carries its elements' errors in proportion.", "A label such as Ag1 counts that element's sites, in the structure's order.", "Our list of phases has no other structure of this formula, so none was compared.", "Its gap is called direct or indirect in the zone of the magnetic cell, which is twice as large as the crystal's primitive cell and folds its bands.", "Without a U, the gap in r²SCAN+rVV10 of a compound with moments on an open d shell can be several times too narrow.", "r²SCAN+rVV10 can choose the wrong magnetic order, or give one to a crystal that really has none."], "caution": "Some of these results are doubtful; see the notes after them.", "values": {"formation_energy_eV_per_atom": -0.603, "energy_above_hull_meV_per_atom": 59, "cohesive_energy_eV_per_atom": 2.48, "band_gap_eV": 0.64, "gap_is_direct": false, "least_direct_gap_eV": 0.7, "density_g_per_cm3": 5.58, "volume_Å3_per_atom": 24.56, "magnetic_order": "antiferromagnetic", "kind_of_order_is_decided_in_this_method": true, "net_moment_μB_per_formula_unit": 0.0, "formation_energy_with_spin_orbit_eV_per_atom": -0.598, "band_gap_with_spin_orbit_eV": 0.61, "dimensions_of_bonding": 3, "is_polar": true, "nearest_neighbours_Å": {"Hg–Cl": 2.38, "Au–Cl": 2.42, "Ag–Cl": 2.58}, "neighbours": {"Ag1": "6 Cl (5 at 2.61 to 2.81 and 1 at 3.18 Å) [AgCl₆ octahedron, uneven bonds, angles 77 to 102°]", "Ag2": "6 Cl at 2.58 to 2.99 Å [AgCl₆ octahedron, uneven bonds, angles 74 to 107°]", "Hg": "6 Cl (2 at 2.38 to 2.41 and 4 at 2.87 to 2.97 Å, the nearest two 173° apart)", "Au": "6 Cl (4 at 2.42 to 2.46 and 2 at 3.11 to 3.22 Å) [AuCl₄ square, angles 88 to 94°]", "Cl1, Cl2 and Cl4": "1 Au at 2.44 to 2.46 Å, 2 Ag at 2.65 to 2.83 Å and 1 Hg at 2.87 to 2.97 Å", "Cl3": "1 Hg at 2.41 Å, 2 Ag at 2.72 and 2.73 Å and 1 Au at 3.22 Å", "Cl5": "1 Au at 2.42 Å, 2 Ag at 2.58 and 3.18 Å and 1 Hg at 2.96 Å", "Cl6": "1 Hg at 2.38 Å, 2 Ag at 2.61 and 2.99 Å and 1 Au at 3.11 Å"}, "shortest_distances_of_other_pairs_Å": {"Ag–Au": 3.5, "Ag–Hg": 3.57}, "lowest_mixture_of_other_formulas": [{"formula": "AgAuCl4", "space_group": "C2/c", "share_of_atoms": 0.4, "formation_energy_eV_per_atom": -0.574, "structure_is_from": "the Materials Project"}, {"formula": "HgCl2", "space_group": "Pnma", "share_of_atoms": 0.3, "formation_energy_eV_per_atom": -0.845, "structure_is_from": "the Materials Project"}, {"formula": "AgCl", "space_group": "Fm-3m", "share_of_atoms": 0.267, "formation_energy_eV_per_atom": -0.673, "structure_is_from": "the Materials Project"}, {"formula": "Au", "share_of_atoms": 0.033}], "energy_above_that_mixture_meV_per_atom": 59}, "structure": {"cell": {"a": 6.549, "b": 7.064, "c": 6.699, "alpha": 67.87, "beta": 65.59, "gamma": 63.61}, "sites": [["Ag", "1a", 0, 0, 0], ["Ag", "1a", 0.4532, 0.5081, 0.5419], ["Hg", "1a", 0.157, 0.4232, 0.2015], ["Au", "1a", 0.6502, 0.9389, 0.6941], ["Cl", "1a", 0.0247, 0.7131, 0.7851], ["Cl", "1a", 0.2693, 0.184, 0.6177], ["Cl", "1a", 0.3677, 0.6582, 0.1336], ["Cl", "1a", 0.5846, 0.1817, 0.9141], ["Cl", "1a", 0.7224, 0.7291, 0.4421], ["Cl", "1a", 0.9057, 0.2276, 0.277]], "relaxed_in": "r²SCAN+rVV10", "before_relaxation": {"source": "a calculated one from the Alexandria database", "space_group": "P1", "cell": {"a": 6.738, "b": 6.899, "c": 7.163, "alpha": 73.21, "beta": 69.33, "gamma": 67.25}, "sites": [["Ag", "1a", 0, 0, 0], ["Ag", "1a", 0.3798, 0.4596, 0.6571], ["Hg", "1a", 0.1396, 0.3393, 0.2954], ["Au", "1a", 0.6493, 0.84, 0.7982], ["Cl", "1a", 0.0021, 0.633, 0.9101], ["Cl", "1a", 0.3065, 0.0856, 0.6837], ["Cl", "1a", 0.3386, 0.5667, 0.2693], ["Cl", "1a", 0.5807, 0.1036, 0.9928], ["Cl", "1a", 0.7128, 0.5825, 0.6004], ["Cl", "1a", 0.9349, 0.1113, 0.3377]]}}, "notes_on_the_results": {"notes": ["DFT reaches this structure both by itself and after a learned potential has taken the relaxation's first steps. No distortion of lower symmetry was looked for, except any that an order of spins or orbitals brings, so the crystal may be unstable against one.", "The crystal's relaxation moved far from the starting structure.", "Through its 6 Cl, Ag1 shares a face with 1 Hg, edges with 3 Au, and corners with 6 Ag (Ag–Cl–Ag 117 to 137°) and 3 Hg. Through its 6 Cl, Ag2 shares a face with 1 Au, edges with 3 Hg, and corners with 6 Ag (Ag–Cl–Ag 117 to 137°) and 3 Au. Through its 6 Cl, Hg shares a face with 1 Ag, edges with 3 Ag, and corners with 3 Ag and 6 Au. Through its 6 Cl, Au shares a face with 1 Ag, edges with 3 Ag, and corners with 3 Ag and 6 Hg.", "The formation energy is relative to fcc Ag, solid Hg, fcc Au and Cl₂ molecules."], "on_the_method": {"known_error": "On compounds with a large volume per atom in our tests, it missed measured formation enthalpies by 0.06 eV per atom and volumes by 1.7% on average. Its competing phases and elements may have used any of our builds. Put on one zero, their energies agreed within 0.13 meV per atom in nine of ten, but about one magnetic run in fifty ended in another state."}}, "run_times": {"relaxation_and_ground_state": ["The learned potential PET-MAD, first guess at the structure, which DFT may not use (10 atoms): 22 s on 4 vCPUs (Intel Xeon).", "r²SCAN+rVV10 single point, 24 runs (spin-polarised): from 8 s (10 atoms, 80 k-points, light settings) to 44 s (20 atoms, 90 k-points) on 16 vCPUs, summing to 8.9 min.", "r²SCAN+rVV10 single point (10 atoms, 80 k-points, light settings): 17 s on 4 vCPUs (Intel Xeon).", "r²SCAN+rVV10 relaxation, 4 runs (10 atoms, spin-polarised): from 13 s (48 k-points, 2 steps) to 41 s (80 k-points, 9 steps) on 16 vCPUs (Intel Xeon), summing to 93 s.", "r²SCAN+rVV10 single point with band energies, 3 runs (20 atoms, spin-polarised): from 20 s (24 k-points, bands at 14 k-points) to 2.6 min (90 k-points, bands at 145 k-points) on 16 vCPUs (Intel Xeon), summing to 4.8 min.", "r²SCAN+rVV10+SOC single point with band energies (20 atoms, 24 k-points, bands at 14 k-points): 84 s on 16 vCPUs (Intel Xeon).", "Together these used 4.5 vCPU-hours."]}}